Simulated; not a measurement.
{"material": "Cmcm ZrSi(010) on Pm-3m Cu₃Au(100)", "family": "joints between two conductors", "design": {"substrate": "Cu3Au", "film": "ZrSi", "fit": 1}, "method": "One abrupt interface between two stoichiometric slabs in vacuum, at 0 K, with the film strained to the substrate. Indices are on the axes of each space group's standard setting. Each crystal was relaxed beforehand in r²SCAN+rVV10 in VASP. The learned potential PET-MAD ranked its faces and endings, and with D3 chose the arrangement, and but for magnetic metals and some other magnets set the film's thinning and inner displacements and each slab's far face, which DFT holds as they are. r²SCAN+rVV10 in our DFT code (PAW, 480 eV, dipole correction) relaxed up to 6 Å on each side of the interface, and the same atoms of each slab alone, for up to three pairs of endings. The values are those of the pair with the highest work of separation less the cost of its two cuts, which is the potential's less what the bare slabs gain in DFT.", "check_against_measurements": {"summary": "The works were compared with published values for 30 pairs. The 6 pairs of solid elements, whose values rest on estimated surface energies, were 0.27 J/m² off (root mean square), but the 24 of a metal on a carbide, nitride or boride, mostly measured as liquid drops and then raised by 28% (the median by which the solid metals' calculated surface energies exceed their liquids' measured surface tensions), were 1.3 J/m² too high on average, and their differences hardly beat predicting none (1.15 against 1.26 J/m²). The work functions of 41 faces, nearly all of elements, were 0.31 eV off, and 0.11 eV too low on average. Works between other compounds, and the distance, are unchecked. About a fifth of the library was added after this comparison: most of its magnets, ordered alloys and semimetals, every crystal of over 24 atoms, and those with Pr, Nd or a noble gas.", "properties": {"work of separation": {"bar": "missed, with an error in a change of 1.18 J/m², against a bar of 0.45 and 1.44 for predicting no change", "least_change_taken_as_resolved": "1.45 J/m²"}, "contact potential": {"bar": "missed, with an error in a change of 0.41 eV, against a bar of 0.30 and 0.82 for predicting no change", "least_change_taken_as_resolved": "0.45 eV"}}}, "warnings": ["Nothing tests how far the two crystals would react in time, or whether this interface could be grown. Other faces, endings or oxygen contents can give very different values."], "substrate": {"formula": "Cu3Au", "space_group": "Pm-3m", "lattice_lengths_A": [3.726, 3.726, 3.726], "face": "(100)", "cells_in_the_ending": 1, "outer_planes_before_relaxing": "Cu₂, CuAu at 1.9 Å", "on_the_relaxed_bare_face": "each element's outermost atom lies at a depth of 0.0 Å for Cu and 1.8 Å for Au", "bare_work_function_eV": 4.59}, "film": {"formula": "ZrSi", "space_group": "Cmcm", "lattice_lengths_A": [3.763, 9.933, 3.751], "face": "(010)", "cells_in_the_ending": 1, "outer_planes_before_relaxing": "Si, Zr at 0.7 Å, Zr at 2.7 Å", "on_the_relaxed_bare_face": "each element's outermost atom lies at a depth of 0.0 Å for Si and 0.5 Å for Zr", "note": "The lattice lengths are the unstrained crystal's, and the bare levels the strained film's.", "bare_work_function_eV": 4.56}, "fit": "1 cell of ZrSi(010) on 1 of Cu₃Au(100), with [100] along [010], in 13.9 Å² and 28 atoms; the film is strained by −0.7% and −1.0% in the plane and +0.4% along its normal", "values": {"work_of_separation_J_per_m2": 4.31, "shortest_distance_across_A": 2.41, "contact_potential_eV": -0.03}, "standard_errors": {}, "definitions": {"work_of_separation_J_per_m2": "The energy to part the interface into two relaxed slabs, with the film still strained.", "shortest_distance_across_A": "The shortest distance between an atom of the substrate and one of the film.", "contact_potential_eV": "The film's work function less the substrate's, on the bare faces that join."}, "search": ["the learned potential PET-MAD, with D3's dispersion, relaxed 32 placings of 2 pairs of endings, and has a work of separation of 4.58 J/m² for this one", "Cu₃Au ends, before relaxing and in one cell of its face, in Cu₂, CuAu at 1.9 Å", "ZrSi ends, before relaxing and in one cell of its face, in Si, Zr at 0.7 Å, Zr at 2.7 Å"], "other_endings": ["in the same DFT with Cu₃Au ending in CuAu, Cu₂ at 1.9 Å, which ranks 0.91 J/m² behind: contact potential −0.36 eV and work of separation 3.39 J/m², with a bare work function of 4.93 eV for Cu₃Au and Si–Cu nearest across (its joined cell's furthest atom, of Cu, moved 0.04 Å)"], "bonding": "shortest distance across 2.41 Å (Si–Cu, the film's atom first); contacts within 1.17 times their covalent radii and 0.7 Å of both atoms' shortest: Si–Cu 28.8 per nm² at 2.41 Å, Zr–Cu 28.8 per nm² at 2.92 Å", "structure": {"cell_A": [[3.726, 0.0, 0.0], [0.0, 3.726, 0.0], [0.0, 0.0, 40.96]], "symbols": "Cu Au Cu Cu Cu Au Cu Cu Cu Au Cu Cu Cu Au Cu Cu Si Zr Zr Si Si Zr Zr Si Si Zr Zr Si", "substrate_atoms": 16, "positions_from_the_learned_potential_A": [[1.86, 1.86, 6.73], [3.72, 3.72, 6.59], [0.0, 1.86, 8.45], [1.86, 3.72, 8.45], [1.86, 1.86, 10.3], [3.72, 3.73, 10.31], [0.0, 1.86, 12.15], [1.86, 0.0, 12.15], [1.86, 1.86, 14.01], [0.0, 0.0, 14.01], [3.72, 1.86, 15.86], [1.86, 3.73, 15.86], [1.87, 1.86, 17.68], [0.0, 3.73, 17.72], [0.0, 1.86, 19.57], [1.87, 0.0, 19.57], [0.0, 0.0, 34.37], [1.87, 1.86, 33.84], [0.01, 0.0, 31.66], [1.87, 1.87, 31.05], [1.87, 0.0, 29.49], [0.0, 1.87, 28.81], [1.87, 0.01, 26.73], [0.0, 1.87, 26.05], [0.01, 0.01, 24.51], [1.87, 1.87, 23.84], [0.0, 0.0, 21.77], [1.86, 1.87, 21.07]], "relaxed_positions_A": [[1.86, 1.86, 6.73], [3.72, 3.72, 6.59], [0.0, 1.86, 8.45], [1.86, 3.72, 8.45], [1.86, 1.86, 10.3], [3.72, 3.73, 10.31], [0.0, 1.86, 12.15], [1.86, 0.0, 12.15], [1.86, 1.86, 14.01], [0.0, 0.0, 14.01], [3.73, 1.86, 15.86], [1.86, 3.73, 15.86], [1.86, 1.86, 17.69], [0.0, 3.73, 17.7], [0.0, 1.86, 19.58], [1.86, 0.0, 19.58], [0.0, -0.0, 34.45], [1.86, 1.86, 33.92], [0.0, 0.0, 31.74], [1.87, 1.87, 31.13], [1.87, 0.0, 29.57], [0.0, 1.87, 28.89], [1.87, 0.0, 26.81], [0.0, 1.87, 26.13], [0.0, 0.0, 24.56], [1.87, 1.87, 23.9], [0.0, 0.0, 21.82], [1.86, 1.87, 21.11]], "largest_force_eV_per_A": 0.014}, "run_times": ["structure search with the learned potential PET-MAD and D3 (28 atoms): 81 s on 16 vCPUs (AMD EPYC).", "r²SCAN+rVV10 relaxation of a slab in our DFT code, 5 runs (12 to 28 atoms): 16 to 62 s each on 16 vCPUs (AMD EPYC, Intel Xeon).", "r²SCAN+rVV10 single point of a slab in our DFT code, 5 runs (12 to 28 atoms): 16 to 85 s each on 16 vCPUs (AMD EPYC, Intel Xeon)."]}